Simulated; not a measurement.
{"formula": "Na2OsO5(O2)", "space_group": "P2_1", "property": "effective masses", "method": {"name": "r²SCAN without spin–orbit coupling or phonons, as the bare bands' conductivity masses, averaged over each edge's carriers at 300 K", "program": "The DFT code and BoltzTraP2 26.3.1"}, "notes": ["A carrier's mass is the harmonic mean over directions.", "The distance to the next band is the least at one k-point, among the states within 0.1 eV of the edge.", "A density-of-states mass is that of one band with both spins which would hold as many carriers.", "Spin–orbit coupling on its heavy atoms can change the masses markedly.", "The moments are held in their order, which a real crystal may have lost at 300 K. Another order, even of nearly the same energy, can halve or double a heavy mass.", "Values are capped at 50 mₑ. A heavier mass is only rough, and the interpolation's noise can make it far too light.", "Coordinates of k are in the reciprocal axes of the conventional cell.", "The remaining notes are on the crystal's structure and ground state.", "Where the moments lie on non-metals, the gap in r²SCAN can be far narrower than a hybrid functional's.", "r²SCAN can choose the wrong magnetic order, or give one to a crystal that really has none."], "caution": "Some of these results are doubtful; see the notes after them.", "structure": {"cell": {"a": 6.102, "b": 8.458, "c": 6.391, "beta": 88.32}, "sites": [["Na", "2a", 0.055, 0, 0.328], ["Na", "2a", 0.2443, 0.3673, 0.188], ["Os", "2a", 0.2507, 0.1485, 0.7558], ["O", "2a", 0.0602, 0.9981, 0.6913], ["O", "2a", 0.198, 0.1036, 0.0269], ["O", "2a", 0.2093, 0.3512, 0.8259], ["O", "2a", 0.2398, 0.212, 0.4873], ["O", "2a", 0.283, 0.6842, 0.6672], ["O", "2a", 0.358, 0.7241, 0.8314], ["O", "2a", 0.4788, 0.586, 0.2538]], "relaxed_in": "r²SCAN", "starting_structure": "a calculated one from the Alexandria database"}, "values": {"electron_mass_mₑ": 9.5, "electron_masses_by_direction_mₑ": {"at 14° from [101]": 5.1, "along b": 11, "at 16° from [10−1]": 33}, "electron_density_of_states_mass_mₑ": 5.0, "effective_density_of_conduction_states_at_300_K_per_cm3": 2.8e+20, "conduction_bottom_at": "Γ", "distance_to_the_next_conduction_band_of_its_spin_eV": 0.0, "distance_to_the_conduction_bottom_of_the_other_spin_eV": 0.18, "hole_mass_mₑ": 20, "hole_masses_by_direction_mₑ": {"along c": 7.1, "along b": "over 50", "normal to the bc plane": "over 50"}, "hole_density_of_states_mass_mₑ": 20, "effective_density_of_valence_states_at_300_K_per_cm3": 2.3e+21, "valence_top_at": "zone-boundary point k = (0.5, 0, 0.5)", "distance_to_the_next_valence_band_of_its_spin_eV": 0.0, "distance_to_the_valence_top_of_the_other_spin_eV": 0.0}, "ground_state": {"method": "r²SCAN", "program": "dft", "energy_above_hull_meV_per_atom": 33, "magnetic_order": "ferromagnetic", "kind_of_order_is_decided_in_this_method": false}, "notes_on_the_results": {"notes": ["Holes, whose edge lies at the zone-boundary point k = (0.5, 0, 0.5): 7.09 mₑ along c, 96 along b and 2500 normal to the bc plane, with a harmonic mean of 19.8. Their density-of-states mass, that of one band with both spins which would hold as many carriers as all their valleys do, is 20.4 mₑ. At the edge's own wavevector, the next band of its spin lies 0.04 eV lower. Among the states within 0.1 eV of the edge, that vertical distance falls to zero. The other spin's edge lies at about the same level.", "HSE06 puts the valence top at zone-boundary point k = (0, 0, 0.5), so the holes' masses may differ from these.", "The remaining notes are on the crystal's structure and ground state.", "Learned potentials relaxed some other structures of this formula and put them higher, and DFT didn't calculate them, so one may still be lower.", "The magnetic order is undecided, since the lowest states are too close to rank with confidence.", "The gap depends on the order: in r²SCAN and on the same k-points, another state, with opposed spins and no net moment, has a gap that is 0.05 eV wider."], "on_the_method": {"known_error": "We have no test on magnets or on bands as narrow as its electrons' and holes', whose masses depend strongly on the functional, and whose real carriers often hop as small polarons."}}, "run_times": {"this_property": ["r²SCAN single point with band energies, 5 runs (20 atoms, 108 k-points, spin-polarised): from 33 s (bands at 5 k-points) to 2.2 min (bands at 320 k-points) on 16 vCPUs (Intel Xeon), summing to 6.8 min.", "BoltzTraP2, band interpolation and Boltzmann transport (20 atoms, 12 bands, 317 irreducible k-points): 9 s on 4 vCPUs (AMD EPYC).", "Together these used 1.8 vCPU-hours."]}}